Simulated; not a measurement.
{"formula": "RaFeN3", "space_group": "Cmcm", "property": "relaxed structure and formation energy", "method": {"name": "r²SCAN", "program": "dft", "known_error": "On compounds other than oxides and halides in our tests, it missed measured formation enthalpies by 0.06 eV per atom and volumes by 1.6% on average."}, "notes": ["DFT took every step of the relaxation. No distortion of lower symmetry was looked for, except any that an order of spins or orbitals brings, so the crystal may be unstable against one.", "The values with spin–orbit coupling rest on a further run, with no atom moved and the spins started along c. All the others leave it out.", "The hull is built from a list of measured and predicted phases of these elements, in the same method. Most of those were relaxed by a learned potential and then loosely by DFT, which in a few left the potential's cell as it was.", "In our tests the cohesive energies of 22 transition metals missed by 0.4 eV per atom on average, and a compound carries its elements' errors in proportion.", "A label such as N1 counts that element's sites, in the structure's order.", "The formation energy is relative to bcc Ra, ferromagnetic bcc Fe and N₂ molecules.", "Our list of phases has no other structure of this formula, so none was compared.", "Nearly all the compounds of Ra from which the hull is built are copies of like elements' compounds, so a missing competing phase is likelier than usual.", "Radium has no stable isotope, so this crystal is radioactive.", "r²SCAN can choose the wrong magnetic order, or give one to a crystal that really has none."], "caution": "Some of these results are doubtful; see the notes after them.", "values": {"formation_energy_eV_per_atom": -0.472, "energy_above_hull_meV_per_atom": 0, "cohesive_energy_eV_per_atom": 4.57, "band_gap_eV": 0.51, "gap_is_direct": false, "least_direct_gap_eV": 0.59, "density_g_per_cm3": 6.71, "volume_Å3_per_atom": 16.03, "magnetic_order": "antiferromagnetic", "kind_of_order_is_decided_in_this_method": true, "net_moment_μB_per_formula_unit": 0.0, "formation_energy_with_spin_orbit_eV_per_atom": -0.471, "band_gap_with_spin_orbit_eV": 0.51, "dimensions_of_bonding": 3, "is_polar": false, "nearest_neighbours_Å": {"N–N": 1.23, "Fe–N": 1.83, "Ra–N": 3.02}, "neighbours": {"Ra": "10 N (4 at 3.02, 2 at 3.04 and 4 at 3.08 Å) [4 more N at 3.80 to 3.87 Å]", "Fe": "4 N (2 at 1.83 and 2 at 1.88 Å) [FeN₄ tetrahedron, angles 104 to 111°]", "N1": "2 Fe at 1.83 Å (180° apart) and 4 Ra at 3.02 Å", "N2": "1 N at 1.23 Å, 1 Fe at 1.88 Å (N–N–Fe 142°) and 3 Ra (1 at 3.04 and 2 at 3.08 Å)"}, "shortest_distances_of_other_pairs_Å": {"Ra–Fe": 3.4, "Fe–Fe": 3.65}, "lowest_mixture_of_other_formulas": [{"formula": "RaN2", "space_group": "C2/c", "share_of_atoms": 0.6, "formation_energy_eV_per_atom": -0.538, "structure_is_by_analogy": true}, {"formula": "FeN", "space_group": "F-43m", "share_of_atoms": 0.4, "formation_energy_eV_per_atom": -0.15, "structure_is_from": "the Materials Project"}], "energy_above_that_mixture_meV_per_atom": -89}, "structure": {"cell": {"a": 4.206, "b": 12.94, "c": 5.89}, "sites": [["Ra", "4c", 0, 0.377, 0.25], ["Fe", "4c", 0, 0.0834, 0.25], ["N", "4a", 0, 0, 0], ["N", "8g", 0.1466, 0.6724, 0.25]], "relaxed_in": "r²SCAN", "before_relaxation": {"source": "a guess, made by putting other elements into another crystal's structure, with its cell estimated from like compounds, by learned potentials and a fit to DFT's volumes", "space_group": "Cmcm", "cell": {"a": 4.2, "b": 13.052, "c": 5.914}, "sites": [["Ra", "4c", 0, 0.3762, 0.25], ["Fe", "4c", 0, 0.0859, 0.25], ["N", "4a", 0, 0, 0], ["N", "8g", 0.1499, 0.6776, 0.25]]}}, "notes_on_the_results": {"notes": ["Through its 10 N, Ra shares edges with 10 Ra and 7 Fe, and corners with 4 Ra. Through its 4 N, Fe shares edges with 7 Ra, and corners with 2 Fe (Fe–N–Fe 180°).", "The relaxed crystal is itself among the listed phases, one built by analogy with a form of BaFeN₃.", "The band gap is indirect, from a point near k = (0.22, 1, 0) to Γ. The least direct gap lies at Γ. Here k is in the reciprocal axes of the conventional cell.", "Without a U, the gap in r²SCAN of a compound with moments on an open d shell can be several times too narrow."]}, "run_times": {"relaxation_and_ground_state": ["r²SCAN single point, 5 runs (10 atoms): from 32 s (60 k-points, spin-polarised) to 2.5 min (320 k-points, spin-polarised, light settings) on 4 vCPUs (Intel Xeon), summing to 5.9 min.", "r²SCAN single point, 11 runs (spin-polarised): from 19 s (10 atoms, 420 k-points, light settings) to 45 s (20 atoms, 192 k-points, light settings) on 16 vCPUs, summing to 5.2 min.", "r²SCAN relaxation, 4 runs (spin-polarised): from 43 s (10 atoms, 144 k-points, 7 steps) to 3.6 min (20 atoms, 120 k-points, 10 steps) on 16 vCPUs, summing to 7.5 min.", "r²SCAN single point with band energies (10 atoms, 240 k-points, bands at 153 k-points, spin-polarised): 41 s on 16 vCPUs (Intel Xeon).", "r²SCAN single point with band energies, 2 runs (10 atoms, spin-polarised): 49 s (72 k-points, bands at 13 k-points) and 81 s (240 k-points, bands at 11 k-points) on 4 vCPUs (Intel Xeon).", "r²SCAN+SOC single point with band energies (10 atoms, 72 k-points, bands at 13 k-points): 2.5 min on 16 vCPUs (Intel Xeon).", "Together these used 4.8 vCPU-hours."]}}